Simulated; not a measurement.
{"formula": "C24H18N6O2", "space_group": "P-1", "property": "electric field gradients and quadrupole couplings", "method": {"name": "r²SCAN+rVV10", "program": "dft", "known_error": "In our tests on 74 crystals, 83 quadrupole couplings of various elements lay typically 10% from the measured ones, and within 25% four times in five, though small ones can be far off."}, "notes": ["The gradients are for atoms at rest. Vzz is the tensor's principal value of largest size. A coupling is the size of eQVzz/h, for the isotope's tabulated quadrupole moment Q (Stone, IAEA, INDC(NDS)-0833, 2021). A site's number counts its element's sites in the structure's order.", "Our tests had no ²H, and no ¹⁴N in a molecule. Where water or a CH₃, NH₃ or NH₄ group turns, a measured coupling is an average, and can be far smaller."], "caution": "The crystal's structure or ground state is in some doubt; see the notes after the results.", "structure": {"cell": {"a": 5.425, "b": 6.58, "c": 13.503, "alpha": 81.55, "beta": 80.84, "gamma": 72.37}, "sites": [["C", "2i", 0.0298, 0.1921, 0.0721], ["C", "2i", 0.0606, 0.4631, 0.8162], ["C", "2i", 0.0953, 0.2839, 0.7549], ["C", "2i", 0.1776, 0.3778, 0.1808], ["C", "2i", 0.2075, 0.646, 0.9273], ["C", "2i", 0.2234, 0.2064, 0.1254], ["C", "2i", 0.2226, 0.2059, 0.4438], ["C", "2i", 0.2521, 0.4752, 0.8718], ["C", "2i", 0.301, 0.8546, 0.6679], ["C", "2i", 0.3187, 0.028, 0.391], ["C", "2i", 0.3731, 0.3453, 0.4388], ["C", "2i", 0.4371, 0.005, 0.666], ["H", "2i", 0.0329, 0.2369, 0.488], ["H", "2i", 0.1133, 0.8724, 0.7126], ["H", "2i", 0.2073, 0.9163, 0.3913], ["H", "2i", 0.3241, 0.3905, 0.2235], ["H", "2i", 0.306, 0.4836, 0.4815], ["H", "2i", 0.3522, 0.6567, 0.9713], ["H", "2i", 0.4073, 0.0811, 0.1222], ["H", "2i", 0.4354, 0.3488, 0.8733], ["H", "2i", 0.4847, 0.2547, 0.7276], ["O", "2i", 0.0922, 0.7657, 0.2641], ["N", "2i", 0.0936, 0.0114, 0.0187], ["N", "2i", 0.348, 0.1814, 0.7222], ["N", "2i", 0.3942, 0.6834, 0.6163]], "relaxed_in": "r²SCAN+rVV10", "starting_structure": "a measured one from the Crystallography Open Database"}, "values": {"sites": {"C1": {"Vzz_1e21_V_per_m2": -2.59, "asymmetry": 0.73}, "C2": {"Vzz_1e21_V_per_m2": 2.49, "asymmetry": 0.5}, "C3": {"Vzz_1e21_V_per_m2": 3.21, "asymmetry": 0.64}, "C4": {"Vzz_1e21_V_per_m2": 3.32, "asymmetry": 0.11}, "C5": {"Vzz_1e21_V_per_m2": 3.05, "asymmetry": 0.12}, "C6": {"Vzz_1e21_V_per_m2": 3.24, "asymmetry": 0.14}, "C7": {"Vzz_1e21_V_per_m2": 3.05, "asymmetry": 0.11}, "C8": {"Vzz_1e21_V_per_m2": 3.01, "asymmetry": 0.13}, "C9": {"Vzz_1e21_V_per_m2": 2.48, "asymmetry": 0.77}, "C10": {"Vzz_1e21_V_per_m2": 3.08, "asymmetry": 0.22}, "C11": {"Vzz_1e21_V_per_m2": 2.74, "asymmetry": 0.63}, "C12": {"Vzz_1e21_V_per_m2": -3.02, "asymmetry": 0.09}, "H1": {"Vzz_1e21_V_per_m2": 2.93, "asymmetry": 0.07, "isotope": "2H", "quadrupole_coupling_size_MHz": 0.203, "highest_NQR_line_MHz": 0.155}, "H2": {"Vzz_1e21_V_per_m2": 2.83, "asymmetry": 0.07, "isotope": "2H", "quadrupole_coupling_size_MHz": 0.195, "highest_NQR_line_MHz": 0.15}, "H3": {"Vzz_1e21_V_per_m2": 2.8, "asymmetry": 0.07, "isotope": "2H", "quadrupole_coupling_size_MHz": 0.194, "highest_NQR_line_MHz": 0.149}, "H4": {"Vzz_1e21_V_per_m2": 2.86, "asymmetry": 0.04, "isotope": "2H", "quadrupole_coupling_size_MHz": 0.198, "highest_NQR_line_MHz": 0.15}, "H5": {"Vzz_1e21_V_per_m2": 2.77, "asymmetry": 0.09, "isotope": "2H", "quadrupole_coupling_size_MHz": 0.192, "highest_NQR_line_MHz": 0.148}, "H6": {"Vzz_1e21_V_per_m2": 2.9, "asymmetry": 0.04, "isotope": "2H", "quadrupole_coupling_size_MHz": 0.2, "highest_NQR_line_MHz": 0.152}, "H7": {"Vzz_1e21_V_per_m2": 2.85, "asymmetry": 0.05, "isotope": "2H", "quadrupole_coupling_size_MHz": 0.197, "highest_NQR_line_MHz": 0.15}, "H8": {"Vzz_1e21_V_per_m2": 2.78, "asymmetry": 0.08, "isotope": "2H", "quadrupole_coupling_size_MHz": 0.192, "highest_NQR_line_MHz": 0.148}, "H9": {"Vzz_1e21_V_per_m2": 3.35, "asymmetry": 0.2, "isotope": "2H", "quadrupole_coupling_size_MHz": 0.232, "highest_NQR_line_MHz": 0.186}, "O": {"Vzz_1e21_V_per_m2": -15.2, "asymmetry": 0.25, "isotope": "17O", "quadrupole_coupling_size_MHz": 9.38, "highest_NQR_line_MHz": 2.78}, "N1": {"Vzz_1e21_V_per_m2": -10.8, "asymmetry": 0.36, "Vzz_axis": "at 59° to its shortest bond (to N)", "isotope": "14N", "quadrupole_coupling_size_MHz": 5.34, "highest_NQR_line_MHz": 4.49}, "N2": {"Vzz_1e21_V_per_m2": -7.31, "asymmetry": 0.28, "Vzz_axis": "at 87° to the line to its nearest atom, an H", "isotope": "14N", "quadrupole_coupling_size_MHz": 3.61, "highest_NQR_line_MHz": 2.96}, "N3": {"Vzz_1e21_V_per_m2": -9.95, "asymmetry": 0.34, "Vzz_axis": "at 58° to its shortest bond (to C)", "isotope": "14N", "quadrupole_coupling_size_MHz": 4.92, "highest_NQR_line_MHz": 4.1}}}, "ground_state": {"method": "r²SCAN+rVV10", "program": "dft", "energy_above_hull_meV_per_atom": 236, "magnetic_order": "none"}, "notes_on_the_results": {"notes": ["By Löwdin's projections, N1's p orbital along the axis of Vzz holds 1.56 electrons, and the two across it 1.06 each on average; N2's p orbital along the axis of Vzz holds 1.59 electrons, and the two across it 1.24 each on average; N3's p orbital along the axis of Vzz holds 1.63 electrons, and the two across it 1.14 each on average. These counts move charge from anions to cations, so they compare only between sites with like neighbours, and to about 0.03 electron. In our tests such counts followed large changes of a gradient, but not always those of about 10%.", "The remaining notes are on the crystal's structure and ground state.", "Its volume ends 6% smaller than in the measured structure from which it began. The calculation leaves out thermal and zero-point expansion.", "In our tests on crystals of molecules, so narrow a gap in r²SCAN+rVV10 was typically 25 to 40% narrower than HSE06's, which may itself be too narrow."]}, "run_times": {"this_property": ["r²SCAN+rVV10 single point with electric field gradients (50 atoms, 96 k-points): 15 s on 16 vCPUs (AMD EPYC).", "r²SCAN+rVV10 single point (50 atoms, 96 k-points): 29 s on 16 vCPUs (AMD EPYC).", "Together these used 12 vCPU-minutes."]}}